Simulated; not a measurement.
{"formula": "Ba3Pd2Ag4", "space_group": "C2/m", "property": "electric field gradients and quadrupole couplings", "method": {"name": "r²SCAN", "program": "our DFT code", "known_error": "In our tests on 74 crystals, 83 quadrupole couplings of various elements lay typically 10% from the measured ones, and within 25% four times in five, though small ones can be far off."}, "notes": ["The gradients are for atoms at rest. Vzz is the tensor's principal value of largest size. A coupling is the size of eQVzz/h, for the isotope's tabulated quadrupole moment Q (Stone, IAEA, INDC(NDS)-0833, 2021). A site's number counts its element's sites in the structure's order.", "The gradient at Pd is what is left of large parts that cancel. In our repeats of gradients over 0.3 × 10²¹ V/m² that passed our other checks, our DFT code's and VASP's sizes differed by over a quarter at 3 of 36 sites of Pd and 12 of 55 of Pt."], "caution": "Some of these results are doubtful; see the notes after them.", "values": {"sites": {"Ba1": {"Vzz_1e21_V_per_m2": -3.28, "asymmetry": 0.55, "Vzz_axis": "at 30° to its shortest bond (to Ag)", "isotope": "137Ba", "quadrupole_coupling_size_MHz": 18.7, "highest_NQR_line_MHz": 9.82}, "Ba2": {"Vzz_1e21_V_per_m2": -3.1, "asymmetry": 0.01, "Vzz_axis": "at 60° to its shortest bond (to Pd)", "isotope": "137Ba", "quadrupole_coupling_size_MHz": 17.7, "highest_NQR_line_MHz": 8.85}, "Pd": {"Vzz_1e21_V_per_m2": 6.99, "asymmetry": 0.01, "isotope": "105Pd", "quadrupole_coupling_size_MHz": 112, "highest_NQR_line_MHz": 33.5}, "Ag1": {"Vzz_1e21_V_per_m2": 11.0, "asymmetry": 0.22}, "Ag2": {"Vzz_1e21_V_per_m2": 10.1, "asymmetry": 0.32}}}, "structure": {"cell": {"a": 12.017, "b": 4.738, "c": 9.294, "beta": 105.8}, "sites": [["Ba", "2a", 0, 0, 0], ["Ba", "4i", 0.3281, 0, 0.3425], ["Pd", "4i", 0.3926, 0, 0.7237], ["Ag", "4i", 0.0497, 0, 0.3821], ["Ag", "4i", 0.2782, 0, 0.9399]], "relaxed_in": "r²SCAN", "starting_structure": "a calculated one from the Alexandria database"}, "ground_state": {"method": "r²SCAN", "program": "our DFT code", "energy_above_hull_meV_per_atom": 33, "magnetic_order": "none"}, "notes_on_the_results": {"notes": ["At Pd, Ag1 and Ag2, a coarser mesh of k-points may change the gradient by up to a quarter, or by 0.04 × 10²¹ V/m² where it is small."]}, "run_times": {"this_property": ["Our DFT code, r²SCAN single point with electric field gradients, 2 runs (9 atoms): 20 s (768 k-points) and 41 s (1,600 k-points) on 16 vCPUs (AMD EPYC)."]}}